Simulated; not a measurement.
{"property": "XPS core-level shifts at a defect", "host": "wurtzite GaN", "formula": "GaN", "space_group": "P6_3mc", "defect": "Al on a site of Ga next to Li on a site of Ga", "symbol": "Al_Ga–Li_Ga(-2)", "charge": -2, "series": ["Core-level shifts of Al in wurtzite GaN", "Core-level shifts of Li in wurtzite GaN", "Core-level shifts of the host's atoms around a guest on a site of Ga next to Li on a site of Ga in wurtzite GaN"], "method": "Every value is calculated by DFT, and not measured, in the plane-wave PAW program VASP 6.6.1. The cell has 156 sites, on a lattice from r²SCAN in our DFT code, with one mean-value k-point, a cutoff of 410 eV, a finer grid for the density than usual and the PAW files Al_GW, Ga_d_GW, Li_GW and N. The start is the lowest state of this charge in an earlier search of many sites, shapes and spins, in r²SCAN and HSE06. Its relaxation is in the meta-GGA r²SCAN, as a closed shell. That state's bonds, charges and core levels are used to choose at most three atoms, within 5.5 Å of the defect. On that structure, r²SCAN, the screened hybrid HSE06 and the GGA PBEsol give each one's binding energy as the difference of two total energies (ΔSCF), without and with a whole core hole. Its electron leaves the cell, the valence electrons relax, and the atoms and the other core electrons are held. The hole has no spin, and there is no spin–orbit coupling. Such an energy holds a constant of the PAW file, so only its shift is given, from a reference in the same supercell. Our own code aligns each cell with the perfect one by its far atoms' core levels, and takes out the potential of a charged defect's images, as Kumagai and Oba's point charges (Phys. Rev. B 89, 195205) in the crystal's calculated static permittivity. Bader charges are from critic2, with the smooth valence density summed in the whole density's basins, so they can differ from all-electron ones. The warm-ups start from neutral atoms' density, which in a charged cell draws a harmless warning from VASP's mixer (BRMIX).", "definitions": "A positive shift is to a higher binding energy. It's that between two peaks of one sample, with one Fermi level, in the limit of few defects. A defect that moves the Fermi level also moves all the peaks together, which isn't counted. A charged defect's own potential is counted, with no screening by free carriers or by a nearby defect of the other sign. The initial-state part is from the Kohn–Sham core level in the ground state, and the screening part is the rest, which is negative where the electrons screen the hole better than at the reference. The final state is the one that an SCF with a closed shell reached, and there are no satellites, widths or intensities. Few atoms lie beside a dilute defect, so a shift doesn't show that its peak could be seen. A small v is a vacancy.", "lab_check": "This method missed its lab check, whose mark was a mean miss of 25%. On 36 shifts of a host's atom with one or two known bonds changed, r²SCAN's mean miss was 0.63 eV, or 56% of the measured shifts' mean size (59% in HSE06 and 52% in PBEsol). Of the 34 that were measured at 0.3 eV or more, it gave 33 the right sign and 1 almost no shift, but it gave the smaller shift of Si–H in silicon the wrong sign. All are lines of O, C, Si, Ge or As, so no metal's line was checked, and none was measured at a lone defect in a bulk crystal. They are of the same bond at a surface, at an interface or in a film, where its strain, screening and charge differ. Our shift was too large in 13 of the 14 where our defect was charged (mostly O–H), and too small in 15 of the 22 where it was neutral. On 6 shifts between two forms of a guest, mostly in heavily doped or implanted samples, r²SCAN's mean miss was 2.55 eV (89%), with every sign right. Most of that miss is from two shifts in SiO₂ between forms of opposite charge, which it made about 2.5 times too large.", "known_error": "In our tests in r²SCAN, a cell about twice as large moved 35 shifts at 16 charged defects by a mean 0.02 eV (1.5% of their mean size) and at most 0.08, and 12 shifts at 6 neutral ones by a mean 0.04 eV (6%) and at most 0.15, at a deep defect in silicon. A cutoff of 600 eV with harder PAW files for the light elements moved 20 shifts by a mean 0.01 eV (0.7%). Like atoms' core levels in the perfect cells differ by up to 0.04 eV, and mostly by under 0.01, so a shift of under 0.1 eV means little. Searching 61 defects again, with three times the random moves, found a lower state at 7 of their 183 stable charges (4%).", "notes": ["In our tests on a few gas molecules, the frozen core of this PAW file for Al put two Al 2p shifts a mean 0.15 eV (12%) off all-electron ΔSCF's in PySCF."], "lines": [{"line": "Al 2p", "atom": "Al1", "which": "the defect's own Al", "neighbours_in_r²SCAN": "4 N at 1.82 to 1.91 Å", "Bader_charge_in_r²SCAN_e": 2.41, "against": "the line of Al_Ga(0) in the same crystal", "shift_eV": {"r²SCAN": -1.02, "HSE06": -1.04, "PBEsol": -1.0}, "agreement_between_methods": "The three methods agree on the sign. They span 0.04 eV, or 4% of their mean size.", "parts_in_r²SCAN_eV": {"initial_state": -1.02, "screening": 0.0}, "alignment_and_images_included_in_r²SCAN_eV": -0.73, "reference_sites_in_r²SCAN": [{"neighbours": "4 N at 1.89 to 1.90 Å", "Bader_charge_e": 2.41}]}, {"line": "Li 1s", "atom": "Li2", "which": "the defect's own Li", "neighbours_in_r²SCAN": "4 N at 2.03 to 2.05 Å", "Bader_charge_in_r²SCAN_e": 0.84, "against": "the line of Li_Ga(-2) in the same crystal", "shift_eV": {"r²SCAN": 0.09, "HSE06": 0.09, "PBEsol": 0.08}, "agreement_between_methods": "The three methods agree that it's within 0.1 eV of zero. They span 0.01 eV.", "parts_in_r²SCAN_eV": {"initial_state": 0.07, "screening": 0.02}, "alignment_and_images_included_in_r²SCAN_eV": 0.01, "reference_sites_in_r²SCAN": [{"neighbours": "4 N at 2.03 to 2.04 Å", "Bader_charge_e": 0.83}]}, {"line": "N 1s", "atom": "N3", "which": "the N whose bonds the defect changes most, or one of several such, which is on or near a site of its own, 1.8 Å from the nearest part of the defect", "neighbours_in_r²SCAN": "1 Al at 1.82 Å, 2 Ga at 1.88 to 1.89 Å and 1 Li at 2.05 Å", "Bader_charge_in_r²SCAN_e": -1.88, "against": "the line of N in the perfect crystal", "shift_eV": {"r²SCAN": -1.91, "HSE06": -1.97, "PBEsol": -1.88}, "agreement_between_methods": "The three methods agree on the sign. They span 0.09 eV, or 5% of their mean size.", "parts_in_r²SCAN_eV": {"initial_state": -2.14, "screening": 0.23}, "alignment_and_images_included_in_r²SCAN_eV": -0.74, "reference_sites_in_r²SCAN": [{"neighbours": "4 Ga at 1.95 Å", "Bader_charge_e": -1.61}]}], "structure_in_r²SCAN": {"shape": "One Al lies on a 4-fold site of Ga, with 4 N at 1.82 to 1.91 Å. One Li lies on a 4-fold site of Ga, with 4 N at 2.03 to 2.05 Å. Those two atoms are 3.15 Å apart.", "largest_force_eV_per_Å": 0.03, "triplet_above_the_closed_shell_at_this_structure_and_k_point_eV": 2.97, "nearest_and_most_shifted_atoms": {"columns": "atom, x, y and z (Å from the defect's middle), Bader charge (e), and initial-state shift (eV; Al 2p, Ga 2p, Li 1s and N 1s) from its own site in the perfect crystal, or for one of the defect's own atoms from its reference", "rows": ["Al1 -0.794 -1.360 -0.004 +2.41 -1.02", "Li2 0.794 1.360 0.005 +0.84 +0.07", "N3 -0.873 0.350 -0.636 -1.88 -2.14", "N4 0.754 -2.286 -0.612 -1.81 -0.90", "N5 -0.796 -1.395 1.906 -1.80 -0.91", "N6 -2.347 -2.306 -0.605 -1.80 -0.85", "N7 2.465 0.411 -0.651 -1.65 -1.85", "N8 0.801 3.287 -0.651 -1.65 -1.81", "N9 0.800 1.369 2.046 -1.65 -1.81", "Ga10 -0.784 0.451 -2.519 +1.60 -0.95", "Ga11 -2.339 1.343 -0.001 +1.60 -0.95", "Ga12 -0.762 0.459 2.565 +1.60 -0.93", "Ga13 2.387 0.456 -2.534 +1.60 -0.94", "Ga14 0.802 3.200 -2.535 +1.60 -0.92", "Ga15 2.376 -1.349 0.001 +1.60 -0.93", "Ga16 2.363 0.468 2.576 +1.61 -0.93"]}, "references": {"Al_Ga(0)": "One Al lies on a 4-fold site of Ga, with 4 N at 1.89 to 1.90 Å.", "Li_Ga(-2)": "One Li lies on a 4-fold site of Ga, with 4 N at 2.03 to 2.04 Å."}, "primitive_cell_Å": ["3.1839 0.0000 0.0000", "-1.5920 2.7574 0.0000", "0.0000 0.0000 5.1846"], "supercell_matrix": [[3, -1, 1], [-2, -3, 2], [1, -2, -2]], "nearest_image_Å": 12.6}, "run_times": ["r²SCAN relaxation in VASP, with core levels and a triplet's single point, 3 runs (156 atoms): 927 to 1,264 s each on 16 vCPUs (AMD EPYC, Intel Xeon).", "r²SCAN relaxation of the perfect cell in VASP, with core levels (156 atoms): 701 s on 16 vCPUs (AMD EPYC).", "r²SCAN single point in VASP, and its Bader charges in critic2, 4 runs (156 atoms): 462 to 752 s each on 16 vCPUs (AMD EPYC, Intel Xeon).", "r²SCAN single points without a core hole and with each, in VASP, from a semilocal warm-up, 4 runs (156 atoms): 733 to 2,142 s each on 16 vCPUs (AMD EPYC).", "HSE06 single point without a core hole, in VASP, from a semilocal warm-up, 4 runs (156 atoms): 2,402 to 4,322 s each on 16 vCPUs (AMD EPYC).", "HSE06 single point with a core hole, in VASP, from a semilocal warm-up, 6 runs (156 atoms): 1,786 to 2,897 s each on 16 vCPUs (AMD EPYC, Intel Xeon).", "PBEsol single points without a core hole and with each, in VASP, from a semilocal warm-up, 4 runs (156 atoms): 486 to 1,487 s each on 16 vCPUs (AMD EPYC).", "PBEsol single point without a core hole, in VASP, from a semilocal warm-up (156 atoms): 181 s on 16 vCPUs (Intel Xeon)."]}